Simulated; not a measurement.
{"formula": "Zr3Cu4Ga4", "space_group": "Immm", "property": "plasma frequency and Fermi velocity", "method": {"name": "r²SCAN", "program": "The DFT code and BoltzTraP2 26.3.1", "known_error": "In our tests on 28 metals, its plasma frequencies missed the measured ones by 13% in the median and were mostly too high, most of all in the magnets Fe and FeSn, at 1.7 and 2.6 times the measured."}, "notes": ["BoltzTraP2 interpolated the bands from 520 irreducible k-points. The sums over the Fermi surface are at 300 K, without spin–orbit coupling. The plasma frequency is Drude's, unscreened. All electrons are taken to have one mean free path λ, which isn't calculated. Correlations that make electrons heavier are left out."], "values": {"plasma_frequency_eV": 3.26, "rms_fermi_velocity_1e5_m_per_s": 4.59, "resistivity_times_mean_free_path_1e-16_ohm_m2": 22.4, "lowest_plasma_frequency_eV": 2.99, "highest_plasma_frequency_eV": 3.64, "resistivity_times_mean_free_path_along_best_axis_1e-16_ohm_m2": 19.5, "resistivity_times_mean_free_path_along_worst_axis_1e-16_ohm_m2": 25.3}, "structure": {"cell": {"a": 4.05, "b": 6.421, "c": 13.347}, "sites": [["Zr", "2a", 0, 0, 0], ["Zr", "4j", 0.5, 0, 0.3743], ["Cu", "8l", 0, 0.3058, 0.3268], ["Ga", "4h", 0, 0.1965, 0.5], ["Ga", "4i", 0, 0, 0.2147]], "relaxed_in": "r²SCAN", "starting_structure": "a calculated one, made by putting other elements into a structure from the Materials Project or the Crystallography Open Database and relaxing it with the learned potential PET-OMat"}, "ground_state": {"method": "r²SCAN", "program": "dft", "energy_above_hull_meV_per_atom": 0, "magnetic_order": "none"}, "notes_on_the_results": {"notes": ["The plasma frequency is 3.64 eV along a, 3.10 along b and 2.99 along c, with a root mean square of 3.26. On their own k-mesh, these sums have 0.30 states per eV and atom at the Fermi level.", "The resistivity times λ is 19.5 × 10⁻¹⁶ Ω m² along a, 23.3 along b and 25.3 along c, with a harmonic mean of 22.4."]}, "run_times": {"this_property": ["r²SCAN single point with band energies, 5 runs (11 atoms, 240 k-points): from 8 s (bands at 77 k-points) to 31 s (bands at 320 k-points) on 16 vCPUs (AMD EPYC), summing to 94 s.", "BoltzTraP2, band interpolation and Boltzmann transport, 3 runs (11 atoms, 6 bands): from 3 s (77 irreducible k-points) to 4 s (520 irreducible k-points) on 4 vCPUs (AMD EPYC), summing to 11 s.", "Together these used 26 vCPU-minutes."]}}